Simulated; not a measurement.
{"formula": "NbMn4Ru", "space_group": "F-43m", "property": "magnetic ground state among collinear orders", "method": {"name": "r²SCAN", "program": "dft", "known_error": "On metals of V to Ni other than oxides and halides in our tests, it told rightly whether a magnet has a net moment or is an antiferromagnet in 82 of 96, made strong magnets' net moments 14% too large on average, and gave moments to 13 of 22 that have no magnetic order. Its competing phases and elements may have used any of our builds. Put on one zero, their energies agreed within 0.13 meV per atom in nine of ten, but about one magnetic run in fifty ended in another state."}, "notes": ["The moments are spins alone, and a site's is that within a sphere whose radius is about 0.4 of its atom's shortest bond.", "Plain r²SCAN's moments in the antiferromagnetic metals that we tested were about right where the measured ones are large, but 1 to 2 μB too high where those are about 2 μB or less. Plain r²SCAN also gives moments, small or large, to many metals that have no magnetic order."], "caution": "Some of these results are doubtful; see the notes after them.", "structure": {"cell": {"a": 6.843}, "sites": [["Nb", "4a", 0, 0, 0], ["Mn", "16e", 0.6246, 0.6246, 0.6246], ["Ru", "4c", 0.25, 0.25, 0.25]], "relaxed_in": "r²SCAN", "starting_structure": "a calculated one from the Alexandria database"}, "values": {"magnetic_order": "antiferromagnetic", "kind_of_order_is_decided_in_this_method": true, "net_moment_μB_per_formula_unit": 0.0, "site_moments_μB": {"Mn": [2.61, -2.61]}, "list_of_orders": [{"order": "the ground state's order (spins opposed in 2/3 of the Mn–Mn pairs at 2.39 Å, 2/3 at 2.42 Å and 2/3 at 4.17 Å)", "energy_meV_per_magnetic_atom": -207}, {"order": "spins opposed in 2/3 of the Mn–Mn pairs at 2.39 Å, 2/3 at 2.42 Å and 1/3 at 4.17 Å", "energy_meV_per_magnetic_atom": -162}, {"order": "spins opposed in half of the Mn–Mn pairs at 2.39 Å, none at 2.42 Å and half at 4.17 Å", "energy_meV_per_magnetic_atom": -149}, {"order": "spins opposed in half of the Mn–Mn pairs at 2.39 Å, half at 2.42 Å and half at 4.17 Å", "energy_meV_per_magnetic_atom": -144}, {"order": "parallel spins", "energy_meV_per_magnetic_atom": 0}]}, "ground_state": {"method": "r²SCAN", "program": "dft", "energy_above_hull_meV_per_atom": 150}, "notes_on_the_results": {"notes": ["By their coarse meshes of k-points, the list's energies can be several meV off.", "Another structure of this formula, one from our own calculations in space group P-6m2, lies 28 meV per atom below the crystal.", "Spins are opposed in 2/3 of the Mn–Mn pairs at 2.41 Å and in 2/3 at 2.43 Å. The spins form alternating (100) layers, 1.7 Å apart.", "This is the lowest state found from 15 collinear starts. The list's distances and energies, per Mn, are from rougher runs with fewer k-points, on the structure relaxed from parallel spins. With the two compared states relaxed and with the full k-points, this state lies 215 meV per Mn below parallel spins. The list leaves out further states, from −143 up.", "In its magnetic order, a distortion strains the crystal by up to 2.1%, which is averaged out in the structure that is given."]}}